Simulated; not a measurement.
{"formula": "Ti5GeSb2", "space_group": "I4/mcm", "property": "phonon spectrum", "method": {"name": "harmonic phonons by finite displacements in r²SCAN", "program": "The DFT code for the forces and phonopy 4.13 for the interpolation, with our own scripts for the force constants and sums", "known_error": "In our tests on crystals that r²SCAN makes metals without moments, the entropy at 298 K was typically 2% from the measured one and at worst 13% too low (13 crystals), the highest optical frequency at Γ, without any longitudinal shift, typically 4% and at worst 14% (14), and the zone's boundary wasn't tested."}, "notes": ["The force constants are from frozen waves at 8 distinct wavevectors, on a superlattice that is at least 20 Å across.", "The electrons are smeared by 0.15 eV, which weakens any anomaly that comes from the Fermi surface.", "The sums over the modes are given whether or not the crystal survives to each temperature, and leave out anharmonicity, thermal expansion and the electrons' part.", "The k-points can move a metal's low modes far: in our tests a denser mesh raised one by half in one metal, and made a large imaginary one real in another.", "An instability that the Fermi surface causes between the calculated wavevectors could be missed, as could a weak one to a uniform strain.", "The Debye temperature is that of a Debye spectrum with the same mean frequency, and can lie far from the usual one, which rests on the sound waves.", "The dispersion's lines are in the reciprocal axes of the conventional cell, and run from Γ up to the wave that doubles the primitive cell. A point with * is interpolated, which is least sure for the lowest branches, and can make a real mode imaginary.", "Wavevectors q are in the reciprocal axes of the conventional cell. After ≡ comes the shortest equivalent one.", "The values leave out spin–orbit coupling."], "values": {"has_imaginary_modes": false, "highest_frequency_cm-1": 340, "optical_frequencies_at_gamma_cm-1": [79, 79, 94, 103, 103, 105, 122, 148, 148, 150, 154, 154, 155, 165, 166, 169, 169, 176, 186, 196, 204, 207, 210, 214, 214, 223, 223, 237, 237, 240, 240, 249, 251, 251, 258, 259, 259, 260, 260, 281, 282, 282, 291, 294, 340], "frequencies_at_zone_boundary_cm-1": {"q = (1/2, 1/2, 0)": [56, 66, 66, 74, 87, 94, 97, 104, 111, 122, 124, 130, 144, 144, 145, 156, 159, 168, 171, 178, 178, 189, 202, 203, 206, 210, 214, 214, 219, 219, 235, 237, 242, 245, 249, 250, 254, 259, 259, 260, 263, 269, 272, 278, 284, 288, 293, 340], "q = (0, 0, 1) ≡ (1, 0, 0)": [74, 74, 77, 78, 85, 85, 91, 91, 95, 109, 124, 145, 145, 150, 150, 153, 166, 167, 180, 180, 183, 190, 197, 205, 206, 215, 215, 217, 219, 220, 234, 234, 240, 240, 242, 251, 251, 256, 256, 261, 261, 264, 272, 277, 289, 292, 292, 340], "q = (1/2, 0, 1/2)": [88, 88, 91, 91, 102, 102, 108, 108, 121, 121, 123, 123, 127, 127, 155, 155, 172, 172, 188, 188, 190, 190, 204, 204, 206, 206, 220, 220, 241, 241, 247, 247, 250, 250, 252, 252, 255, 255, 260, 260, 261, 261, 272, 272, 279, 279, 284, 284]}, "dispersion_cm-1": {"(ζ, 0, 0)": {"ζ = 0": [0, 0, 0, 79, 79, 94, 103, 103, 105, 122, 148, 148, 150, 154, 154, 155, 165, 166, 169, 169, 176, 186, 196, 204, 207, 210, 213, 214, 223, 223, 237, 237, 240, 240, 249, 251, 251, 258, 259, 259, 260, 260, 281, 282, 282, 291, 294, 340], "ζ = 1/2*": [44, 54, 79, 80, 86, 94, 98, 102, 104, 111, 118, 127, 141, 150, 151, 166, 168, 172, 172, 175, 181, 189, 200, 202, 206, 212, 213, 216, 219, 222, 235, 236, 237, 243, 245, 247, 251, 251, 256, 260, 269, 273, 274, 280, 281, 290, 292, 340], "ζ = 1": [74, 74, 77, 78, 85, 85, 91, 91, 95, 109, 124, 145, 145, 150, 150, 153, 166, 167, 180, 180, 183, 190, 197, 205, 206, 215, 215, 217, 219, 220, 234, 234, 240, 240, 242, 251, 251, 256, 256, 261, 261, 264, 272, 277, 289, 292, 292, 340]}, "(ζ, ζ, 0)": {"ζ = 0": [0, 0, 0, 79, 79, 94, 103, 103, 105, 122, 148, 148, 150, 154, 154, 155, 165, 166, 169, 169, 176, 186, 196, 204, 207, 210, 213, 214, 223, 223, 237, 237, 240, 240, 249, 251, 251, 258, 259, 259, 260, 260, 281, 282, 282, 291, 294, 340], "ζ = 1/4*": [31, 38, 68, 76, 83, 87, 99, 101, 113, 116, 125, 137, 149, 152, 155, 157, 165, 167, 170, 173, 178, 188, 198, 203, 206, 210, 214, 214, 221, 223, 236, 237, 242, 243, 248, 248, 250, 251, 260, 261, 264, 266, 277, 281, 285, 288, 293, 340], "ζ = 1/2": [56, 66, 66, 74, 87, 94, 97, 104, 111, 122, 124, 130, 144, 144, 145, 156, 159, 168, 171, 178, 178, 189, 202, 203, 206, 210, 214, 214, 219, 219, 235, 237, 242, 245, 249, 250, 254, 259, 259, 260, 263, 269, 272, 278, 284, 288, 293, 340]}, "(0, 0, ζ)": {"ζ = 0": [0, 0, 0, 79, 79, 94, 103, 103, 105, 122, 148, 148, 150, 154, 154, 155, 165, 166, 169, 169, 176, 186, 196, 204, 207, 210, 213, 214, 223, 223, 237, 237, 240, 240, 249, 251, 251, 258, 259, 259, 260, 260, 281, 282, 282, 291, 294, 340], "ζ = 1/2*": [75, 75, 89, 89, 90, 109, 110, 120, 120, 122, 123, 123, 142, 142, 147, 154, 170, 176, 181, 188, 192, 192, 195, 203, 210, 210, 219, 223, 243, 243, 245, 248, 248, 253, 253, 255, 255, 255, 255, 261, 261, 261, 263, 271, 280, 281, 286, 286], "ζ = 1": [74, 74, 77, 78, 85, 85, 91, 91, 95, 109, 124, 145, 145, 150, 150, 153, 166, 167, 180, 180, 183, 190, 197, 205, 206, 215, 215, 217, 219, 220, 234, 234, 240, 240, 242, 251, 251, 256, 256, 261, 261, 264, 272, 277, 289, 292, 292, 340]}}, "density_of_states": {"bin_width_cm-1": 20, "percent_of_modes": [0, 0, 1, 3, 8, 8, 7, 7, 6, 9, 10, 6, 19, 9, 7, 1, 1]}, "mean_frequency_cm-1": 194, "mean_frequency_by_element_cm-1": {"Ti": 214, "Ge": 193, "Sb": 143}, "debye_temperature_of_the_mean_frequency_K": 372, "widest_gap_cm-1": 0, "zero_point_energy_meV_per_atom": 36.0, "vibrational_free_energy_meV_per_atom": {"50 K": 36, "100 K": 33, "200 K": 18, "298 K": -8, "600 K": -130, "1000 K": -350}, "vibrational_entropy_J_per_K_mol_atoms": {"50 K": 2.1, "100 K": 8.4, "200 K": 20.7, "298 K": 29.6, "600 K": 46.3, "1000 K": 58.9}, "isochoric_heat_capacity_J_per_K_mol_atoms": {"50 K": 5.0, "100 K": 13.8, "200 K": 21.0, "298 K": 23.0, "600 K": 24.4, "1000 K": 24.8}, "isochoric_specific_heat_at_298_K_J_per_g_K": 0.332, "mean_on_site_force_constant_N_per_m": {"Ti": 138, "Ge": 179, "Sb": 179}, "rms_displacement_along_one_axis_at_298_K_Å": {"Ti": 0.074, "Ge": 0.07, "Sb": 0.072}, "rms_displacement_along_one_axis_at_0_K_Å": {"Ti": 0.043, "Ge": 0.038, "Sb": 0.034}, "rms_displacement_by_axis_at_298_K_Å": {"Ti": {"c": 0.078, "perpendicular to c": 0.072}, "Ge": {"c": 0.063, "perpendicular to c": 0.073}, "Sb": {"c": 0.084, "perpendicular to c": 0.066}}}, "structure": {"cell": {"a": 10.413, "c": 5.177}, "sites": [["Ti", "4b", 0, 0.5, 0.25], ["Ti", "16k", 0.0736, 0.214, 0], ["Ge", "4a", 0, 0, 0.25], ["Sb", "8h", 0.1639, 0.6639, 0]], "relaxed_in": "r²SCAN", "starting_structure": "a calculated one from the Materials Cloud three-dimensional crystals database, as copied in the data set Massive Atomic Diversity"}, "ground_state": {"method": "r²SCAN", "program": "dft", "energy_above_hull_meV_per_atom": 0, "magnetic_order": "none"}, "notes_on_the_results": {"notes": ["The zone's boundary is listed only where a wave doubles the cell. The softest mode there has 50% of its kinetic energy on Sb, 35% on Ti and 15% on Ge, and moves the atoms mostly along c. Sb moves furthest.", "The spectrum has no gap wider than 6 cm⁻¹."]}, "run_times": {"this_property": ["r²SCAN single point, 65 runs: from 17 s (16 atoms, 384 k-points) to 17 min (96 atoms, 64 k-points) on 16 vCPUs, summing to 5.8 h.", "phonopy, phonon spectrum and thermal properties from given force constants (16 atoms): 2 s on 4 vCPUs (AMD EPYC).", "phonopy, phonon density of states from given force constants (16 atoms): 2 s on 4 vCPUs (AMD EPYC).", "phonopy, phonon dispersion from given force constants (16 atoms): 2 s on 4 vCPUs (AMD EPYC).", "Together these used 93 vCPU-hours."]}}